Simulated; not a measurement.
{"material": "amorphous SiO₂/largely crystalline HfO₂ with an oxide layer of W", "family": "dipole layers between amorphous silica and largely crystalline hafnia", "design": {"dopant": "W", "codopant": null, "share": 50}, "added_cations_1e14_per_cm2": {"W": 7.26}, "method": "Learned potentials made this structure. NEP89 quenched the two films, and PET-MAD relaxed them, and then, with every mass set to 25 u, melted the middle of the stack at 5000 K, held it at 3200 K for 4.5 ps, cooled it to 1400 K in 9 ps and then to 100 K, and relaxed it. r²SCAN at 500 eV (PAW, Γ point, dipole correction) then relaxed it for up to 12 steps, towards 0.12 eV/Å. Atoms tagged 0 stayed where the potentials put them, and those tagged 2 moved as one body. The undoped stacks' and crystalline oxides' values were calculated beforehand in the DFT code, with the same PAW files. A threshold shift is the vacuum step of a blank, which is the same stack with a layer of HfO₂, less this stack's.", "check_against_measurements": "This method missed its check: for six elements, differences between mean shifts were 0.32 V off, where 0.25 was allowed and predicting no change gives 0.44. That supports a large change's direction, and not its size. The other quantities are unchecked. No measured shift was compared for W.", "limits": "There is no silicon channel, gate metal or fixed charge, and the layer was put at the interface by hand. The potentials have no explicit long-range electrostatics. PET-MAD's energies favour large dipoles more than r²SCAN's do, so it probably exaggerates differences between layers. The slab's free faces can set its gap. The melt's height is fixed by an assumed volume for each oxide, which the added thickness mostly repeats.", "note": "This is one small glass. Its step scatters from glass to glass by 0.6 to 1.2 V, depending on the layer, so only the mean of many is a prediction. A state's shares are as the DFT code divides it among the atoms, and another division would give other shares.", "zero_of_the_shifts": "The blank only adds HfO₂ to HfO₂, which should shift nothing, yet its vacuum step lies 0.26 ± 0.05 V from that of the stack with no layer, for an unknown cause. So the zero of these shifts is unsure by about that much, and those from the blank were mostly more negative than the measured ones. This layer's mean shift is negative from the blank and positive from the stack with no layer, so the calculation doesn't show which way it moves a threshold.", "threshold_shift_of_all_cells_V": {"mean": -0.239, "standard_error": 0.08, "cells": 127, "mean_from_the_stack_with_no_layer": 0.022}, "r2SCAN": {"vacuum_step_hafnia_less_silica_eV": -0.654, "slab_gap_eV": 2.474, "highest_filled_state_shares": {"O": 0.96, "Si": 0.0, "Hf": 0.04, "W": 0.0}, "lowest_empty_state_shares": {"O": 0.4, "Si": 0.01, "Hf": 0.03, "W": 0.57}, "threshold_shift_V": -0.963, "largest_force_left_eV_per_angstrom": 1.273, "dopants": {"W": {"effective_coordination_number": 4.53, "oxygen_bond_angstrom": 1.833, "share_of_its_oxygens_on_Si": 0.24, "share_of_its_oxygens_on_Hf": 0.5}}, "Si_O_Si_bridges": 43, "oxygens_on_one_Si": 10, "O_O_bonds": 0}, "structure_from_the_learned_potentials": {"cell_angstrom": [10.5, 10.5, 31.0], "elements": "O O O O Si O Si O O O O O Si O O Si Si Si O Si Si O O O Si O Si O O Si O O O Si O O O O O Si Si O O Si O O O O O Si Si O O O O O O Si Si O Si O O O Si Si O O Si O O Si O O Hf Hf O O O O O O O O O Hf Hf O Hf O Hf Hf Hf Hf O O Hf O Hf O O O O O O O O Hf Hf O Hf Hf Hf O O O Hf O O O O O O Hf O Hf O O O O O O Hf Hf O O O Hf O O O O Hf Hf O O O O O O O O O O O O O O O O O O O W W O W O W W W O O O W W", "tags": "10110000110111101011100100001110110111110001000101110100000011100101001011211212112221121211122221221211121222221122222121121111121221211112221211111111111111111111111111111111", "positions_angstrom": [[3.721, 8.106, 10.402], [8.443, 6.073, 7.977], [4.85, 4.823, 13.468], [4.981, 9.77, 11.94], [9.724, 2.888, 8.458], [2.887, 0.908, 8.162], [4.263, 3.494, 7.13], [10.034, 6.24, 5.967], [0.663, 8.836, 10.371], [1.331, 0.928, 12.8], [4.219, 4.968, 6.464], [9.622, 6.713, 10.297], [3.479, 1.816, 9.418], [3.934, 5.524, 10.981], [0.246, 3.88, 14.325], [7.697, 0.242, 5.988], [1.627, 2.33, 12.044], [8.454, 5.959, 6.344], [7.42, 0.042, 14.037], [1.8, 4.336, 14.158], [3.846, 5.77, 12.613], [3.634, 6.554, 8.325], [2.22, 6.694, 6.161], [0.313, 3.182, 11.55], [1.938, 1.7, 7.076], [7.77, 4.581, 5.753], [6.352, 8.117, 6.247], [4.83, 7.526, 6.103], [7.1, 4.576, 14.906], [5.746, 0.195, 10.871], [8.311, 4.553, 10.674], [3.028, 2.708, 6.374], [8.912, 8.856, 9.084], [8.982, 5.526, 9.463], [8.655, 2.882, 7.271], [9.169, 2.131, 9.792], [4.33, 7.296, 12.804], [2.363, 5.611, 13.295], [2.518, 2.072, 10.7], [9.242, 3.203, 11.046], [7.491, 9.409, 8.631], [9.236, 10.458, 5.544], [0.541, 7.594, 8.062], [1.739, 10.083, 13.612], [6.641, 9.567, 5.515], [3.904, 3.24, 8.723], [10.012, 4.357, 9.093], [6.724, 9.812, 9.976], [6.643, 8.289, 7.83], [3.256, 6.618, 9.927], [5.628, 4.057, 14.633], [2.506, 9.151, 12.537], [7.672, 0.173, 7.622], [0.209, 7.324, 12.559], [0.144, 10.117, 7.829], [0.609, 8.67, 5.66], [5.844, 3.1, 6.959], [0.024, 8.908, 8.91], [0.727, 7.261, 6.461], [7.322, 1.73, 5.436], [0.467, 7.304, 10.999], [2.427, 3.14, 13.224], [1.694, 6.447, 10.362], [1.306, 0.767, 5.904], [0.179, 10.134, 6.199], [3.889, 8.594, 11.948], [0.671, 2.4, 7.877], [9.084, 0.796, 17.61], [3.73, 6.478, 6.728], [7.495, 7.1, 5.701], [4.777, 1.027, 9.914], [7.357, 3.101, 6.342], [7.461, 8.863, 21.793], [2.29, 1.942, 21.745], [7.382, 7.217, 25.136], [0.933, 3.633, 21.425], [2.8, 7.318, 19.97], [8.53, 1.968, 25.564], [2.661, 0.329, 19.864], [8.856, 3.719, 23.751], [7.979, 0.416, 20.327], [10.242, 9.08, 21.953], [3.28, 5.464, 25.562], [0.882, 3.715, 23.558], [0.843, 8.967, 25.517], [1.095, 0.31, 21.44], [8.912, 8.838, 20.429], [8.532, 8.966, 25.564], [9.627, 5.581, 19.663], [6.131, 3.72, 23.552], [3.72, 9.109, 20.034], [3.706, 2.038, 20.286], [1.251, 7.304, 21.491], [7.383, 3.718, 25.138], [3.286, 8.971, 25.561], [6.09, 8.969, 25.506], [4.722, 8.97, 24.031], [5.013, 3.872, 19.708], [9.974, 8.968, 24.042], [3.285, 1.968, 25.56], [2.52, 3.676, 20.024], [3.602, 3.718, 23.743], [5.452, 7.501, 19.538], [6.61, 2.43, 17.934], [10.396, 7.419, 19.984], [3.606, 7.218, 23.751], [0.741, 5.634, 18.129], [4.722, 1.97, 24.031], [7.385, 0.216, 25.138], [0.841, 1.969, 25.519], [9.973, 1.969, 24.043], [2.135, 3.716, 25.141], [6.35, 0.156, 21.498], [10.483, 9.983, 19.5], [8.855, 7.221, 23.746], [6.085, 5.469, 25.508], [2.135, 7.218, 25.142], [6.132, 7.216, 23.55], [0.884, 7.221, 23.557], [4.895, 5.749, 21.748], [3.605, 0.22, 23.744], [2.16, 5.491, 21.626], [7.787, 6.639, 20.302], [2.14, 0.217, 25.143], [2.287, 9.084, 21.608], [6.208, 7.23, 21.463], [6.179, 5.352, 18.013], [10.3, 1.875, 21.905], [5.042, 1.729, 21.794], [0.838, 5.472, 25.51], [7.665, 8.883, 18.721], [8.528, 5.47, 25.561], [4.719, 5.467, 24.033], [3.575, 5.421, 20.178], [6.089, 1.971, 25.505], [4.958, 8.998, 21.725], [10.158, 5.516, 21.774], [7.139, 0.422, 18.446], [5.416, 0.202, 19.651], [8.858, 0.218, 23.752], [0.884, 0.217, 23.562], [6.133, 0.217, 23.551], [10.041, 7.688, 14.39], [9.969, 5.471, 24.037], [3.398, 5.51, 17.997], [8.037, 8.149, 14.423], [4.892, 3.947, 16.072], [8.513, 2.631, 12.369], [9.29, 4.313, 16.716], [9.136, 5.843, 14.316], [1.561, 8.173, 17.566], [6.456, 7.698, 16.667], [2.256, 4.603, 15.733], [5.239, 8.97, 14.571], [3.311, 7.45, 16.001], [6.562, 1.246, 11.786], [0.82, 6.715, 15.572], [3.928, 2.312, 18.065], [10.213, 3.767, 19.859], [8.405, 2.381, 14.796], [2.774, 10.101, 14.937], [9.644, 8.79, 16.604], [3.973, 9.479, 17.78], [10.341, 10.034, 17.638], [2.8, 9.08, 16.535], [0.406, 9.474, 14.232], [6.917, 6.975, 18.281], [1.381, 0.128, 16.985], [6.752, 9.039, 15.322], [9.012, 4.225, 15.046], [1.949, 6.065, 16.923], [5.794, 2.486, 14.087], [8.58, 6.413, 18.001], [6.671, 10.373, 16.574], [7.314, 1.69, 13.452], [5.206, 3.515, 17.883]]}, "structure_after_r2SCAN": {"cell_angstrom": [10.5, 10.5, 31.0], "elements": "O O O O Si O Si O O O O O Si O O Si Si Si O Si Si O O O Si O Si O O Si O O O Si O O O O O Si Si O O Si O O O O O Si Si O O O O O O Si Si O Si O O O Si Si O O Si O O Si O O Hf Hf O O O O O O O O O Hf Hf O Hf O Hf Hf Hf Hf O O Hf O Hf O O O O O O O O Hf Hf O Hf Hf Hf O O O Hf O O O O O O Hf O Hf O O O O O O Hf Hf O O O Hf O O O O Hf Hf O O O O O O O O O O O O O O O O O O O W W O W O W W W O O O W W", "tags": "10110000110111101011100100001110110111110001000101110100000011100101001011211212112221121211122221221211121222221122222121121111121221211112221211111111111111111111111111111111", "positions_angstrom": [[3.775, 8.193, 10.33], [8.443, 6.073, 7.977], [4.961, 4.894, 13.27], [5.049, 9.857, 11.886], [9.724, 2.888, 8.458], [2.887, 0.908, 8.162], [4.263, 3.494, 7.13], [10.034, 6.24, 5.967], [0.641, 8.889, 10.377], [1.226, 1.011, 12.683], [4.219, 4.968, 6.464], [9.672, 6.715, 10.3], [3.503, 1.812, 9.398], [3.988, 5.6, 10.898], [0.246, 4.017, 14.196], [7.697, 0.242, 5.988], [1.614, 2.4, 11.953], [8.454, 5.959, 6.344], [7.613, 0.146, 13.851], [1.816, 4.394, 14.036], [3.907, 5.844, 12.517], [3.634, 6.554, 8.325], [2.22, 6.694, 6.161], [0.349, 3.299, 11.452], [1.938, 1.7, 7.076], [7.77, 4.581, 5.753], [6.352, 8.117, 6.247], [4.83, 7.526, 6.103], [7.197, 4.673, 14.712], [5.824, 0.296, 10.846], [8.279, 4.611, 10.618], [3.028, 2.708, 6.374], [8.91, 8.821, 9.05], [8.999, 5.56, 9.447], [8.655, 2.882, 7.271], [9.168, 2.154, 9.799], [4.325, 7.386, 12.738], [2.426, 5.654, 13.202], [2.538, 2.081, 10.661], [9.262, 3.295, 10.989], [7.491, 9.409, 8.631], [9.236, 10.458, 5.544], [0.541, 7.594, 8.062], [1.819, 10.239, 13.488], [6.641, 9.567, 5.515], [3.904, 3.24, 8.723], [10.012, 4.357, 9.093], [6.795, 9.864, 9.991], [6.643, 8.289, 7.83], [3.274, 6.703, 9.905], [5.702, 4.175, 14.482], [2.569, 9.312, 12.409], [7.672, 0.173, 7.622], [0.176, 7.424, 12.587], [0.144, 10.117, 7.829], [0.609, 8.67, 5.66], [5.844, 3.1, 6.959], [0.024, 8.908, 8.91], [0.727, 7.261, 6.461], [7.322, 1.73, 5.436], [0.468, 7.369, 11.034], [2.43, 3.17, 13.148], [1.735, 6.554, 10.418], [1.306, 0.767, 5.904], [0.179, 10.134, 6.199], [3.948, 8.698, 11.872], [0.671, 2.4, 7.877], [8.996, 1.203, 17.348], [3.73, 6.478, 6.728], [7.495, 7.1, 5.701], [4.827, 1.052, 9.854], [7.357, 3.101, 6.342], [7.504, 9.291, 21.501], [2.31, 2.374, 21.546], [7.419, 7.664, 24.894], [0.964, 4.068, 21.198], [2.829, 7.722, 19.671], [8.567, 2.415, 25.322], [2.646, 0.752, 19.666], [8.893, 4.166, 23.509], [7.955, 0.85, 20.027], [10.271, 9.539, 21.693], [3.316, 5.911, 25.32], [0.919, 4.162, 23.317], [0.88, 9.414, 25.275], [1.106, 0.753, 21.204], [8.966, 9.339, 20.143], [8.568, 9.413, 25.323], [9.662, 6.001, 19.427], [6.168, 4.167, 23.31], [3.721, 9.526, 19.832], [3.707, 2.452, 20.092], [1.266, 7.729, 21.241], [7.419, 4.164, 24.896], [3.322, 9.418, 25.319], [6.126, 9.416, 25.264], [4.758, 9.417, 23.789], [5.036, 4.232, 19.546], [10.01, 9.415, 23.8], [3.322, 2.415, 25.318], [2.549, 4.113, 19.835], [3.638, 4.164, 23.502], [5.484, 7.876, 19.327], [6.558, 2.792, 17.706], [10.4, 7.864, 19.729], [3.643, 7.665, 23.509], [0.974, 5.977, 18.041], [4.758, 2.416, 23.789], [7.422, 0.663, 24.896], [0.878, 2.416, 25.277], [10.01, 2.416, 23.801], [2.172, 4.163, 24.899], [6.363, 0.578, 21.254], [10.439, 10.538, 19.208], [8.891, 7.668, 23.504], [6.122, 5.915, 25.266], [2.172, 7.664, 24.9], [6.169, 7.663, 23.308], [0.921, 7.667, 23.316], [4.936, 6.182, 21.532], [3.642, 0.667, 23.502], [2.212, 5.948, 21.413], [7.797, 6.966, 20.052], [2.177, 0.664, 24.901], [2.315, 9.491, 21.372], [6.262, 7.658, 21.236], [6.247, 5.69, 17.858], [10.322, 2.31, 21.658], [5.066, 2.145, 21.561], [0.874, 5.919, 25.268], [7.674, 9.247, 18.486], [8.564, 5.917, 25.319], [4.756, 5.914, 23.791], [3.63, 5.847, 19.995], [6.126, 2.417, 25.263], [4.991, 9.413, 21.51], [10.215, 5.977, 21.524], [7.08, 0.818, 18.174], [5.39, 0.563, 19.428], [8.895, 0.664, 23.51], [0.92, 0.664, 23.32], [6.17, 0.664, 23.31], [10.003, 7.914, 14.41], [10.006, 5.918, 23.795], [3.587, 5.64, 17.768], [8.006, 8.243, 14.249], [4.916, 4.271, 15.865], [8.573, 2.793, 12.352], [9.328, 4.349, 16.716], [9.226, 6.03, 14.532], [1.263, 9.002, 17.451], [6.442, 7.978, 16.496], [2.264, 4.675, 15.61], [5.28, 9.168, 14.375], [3.146, 7.793, 16.157], [6.61, 1.397, 11.72], [0.876, 6.923, 15.583], [3.865, 2.696, 17.884], [10.227, 4.19, 19.651], [8.478, 2.468, 14.761], [2.885, 10.414, 14.758], [9.491, 9.263, 16.267], [3.831, 9.962, 17.608], [10.31, 10.493, 17.309], [2.635, 9.543, 16.415], [0.606, 9.542, 14.232], [6.982, 7.298, 18.113], [1.223, 0.743, 16.522], [6.782, 9.256, 15.14], [9.063, 4.346, 15.039], [2.082, 6.193, 16.714], [5.853, 2.573, 14.056], [8.657, 6.777, 17.733], [6.643, 10.654, 16.322], [7.394, 1.824, 13.399], [5.141, 3.898, 17.718]]}, "run_times": ["melt and quench of 2 cells with the learned potential PET-MAD, 64 runs (176 atoms): 2,266 to 5,828 s each on 4 vCPUs (AMD EPYC, Intel Xeon).", "r²SCAN relaxation, 126 runs (176 atoms): 113 to 816 s each on 16 vCPUs (AMD EPYC, Intel Xeon).", "HSE06 single point, 4 runs (176 atoms): 574 to 992 s each on 16 vCPUs (AMD EPYC, Intel Xeon).", "r²SCAN relaxation (176 atoms): 554 s on 16 vCPUs (AMD EPYC)."]}